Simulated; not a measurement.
{"reaction": "Co(SiH3)(CO)4 → Co(CO)4 + SiH3", "what": "Loss of SiH3 from tetracarbonyl(silyl)cobalt as a radical, in the gas", "ligands": {"SiH3": "silyl", "CO": "carbonyl"}, "about": "Each species is calculated as one uncharged molecule in vacuum, in its lowest form found, whatever its form in a real solid, liquid or vapour. Molecules are chosen to fill series, and some have never been made.", "series": ["Loss of X from Co(CO)4X as a radical, in the gas"], "method": {"program": "The DFT code, in Gaussian basis sets, with all electrons and scalar relativity (X2C).", "structures": "Shapes, conformers and spins were searched with the learned potential OrbMol-v2. The lowest few of each spin were then relaxed in PBE0-D3(BJ), which also gave the harmonic vibrations. That used x2c-TZVPPall on C and H, and the energies' basis on other atoms.", "energies": "Single points on those structures, each with a search for lower electronic states, in x2c-TZVPPall (quadruple zeta from K on) with added diffuse functions, and with no counterpoise correction. Open shells are unrestricted, and so is a singlet where that lowers it. Each species has the spin that is lowest in ωB97M-V, which is the main method. ωB97M(2) is a double hybrid. Its second-order term can fail badly for a partly filled d shell, above all in the first row.", "CCSD(T)": "On restricted Hartree–Fock orbitals, in x2c-TZVPPall, plus MP2's change on going to x2c-QZVPPall with added diffuse functions. Hf to Hg instead have cc-pwCVTZ-PP and cc-pwCVQZ-PP, with core potentials. The valence is correlated, with any shells just under it, and the rest is frozen. It isn't extrapolated to a complete basis.", "thermal_terms": "An ideal gas at 1 bar, of rigid rotors with PBE0-D3(BJ)'s unscaled harmonic vibrations. The entropy of modes under about 100 cm⁻¹ is damped by Grimme's formula. Only one conformer counts, so entropies and free energies of floppy molecules are rough. All the methods share these terms, and the spin–orbit shift.", "charges_and_bond_orders": "Intrinsic charges and spin populations come from the DFT code's own form of intrinsic atomic orbitals, and bond orders are Wiberg–Mayer indices in similar orbitals.", "spin_orbit_coupling": "Only degenerate radicals' first-order lowering is counted, from their PBE0 orbitals, or for a free atom from the DFT code's built-in PBE atom."}, "check_against_measurements": "This reaction counts as unchecked, as the check had too few cases like it. On 30 measured transition metals' bond enthalpies (nearly all to F, Cl or methyl, and none of them to Zr or Hf), ωB97M-V is off by a mean of 18 kJ/mol (4.8%), and passes the marks that were set beforehand.", "check_of_the_search": "Of 139 random reactions that were searched again, with 2.5 times the effort and other random starts, 0 of 263 species and 2 of 32 saddles came out over 4 kJ/mol lower. The largest fall in a barrier was 41 kJ/mol (13%). The reaction enthalpies moved by a mean of 0.1 kJ/mol (0.04%). That leaves out 1 whose repeat hadn't ended.", "doubts": ["Some of these results are doubtful; see the notes after them."], "products_less_reactants": {"enthalpy_at_298_K_kJ_per_mol": {"ωB97M-V": 228.6, "PBE0-D3(BJ)": 226.8, "r²SCAN-D4": 242.7, "ωB97M(2)": 334.2, "CCSD(T)": 250.9}, "agreement": "The 5 values agree on its sign. They span 107 kJ/mol, or 47% of ωB97M-V's.", "its_parts_kJ_per_mol": {"ωB97M-V electronic energy": 241.3, "spin–orbit shift": 0.0, "PBE0-D3(BJ) zero-point energy": -17.2, "heating to 298 K": 4.5}, "PBE0-D3(BJ)_entropy_at_298_K_J_per_mol_K": 180, "ωB97M-V_Gibbs_energy_at_1_bar_kJ_per_mol": {"298 K": 175, "500 K": 138, "700 K": 102}, "D3(BJ)_dispersion's_part_of_PBE0's_value_kJ_per_mol": 15.3}, "the_broken_bond_in_PBE0-D3(BJ)": {"ligand": "SiH3", "distances_Å": {"Co–Si": 2.325}, "bond_order": 0.5, "relaxed_force_constant_N_per_m": 141, "ligand's_intrinsic_charge_e": -0.04, "ligand's_Bader_charge_e": 0.28, "electronic_energy_to_part_the_unrelaxed_fragments_kJ_per_mol": 247, "their_relaxation_afterwards_kJ_per_mol": {"the rest": -7, "the ligand": -2}}, "ceilings_on_the_rate": {"method": "A rough ceiling, as no path was searched: the equilibrium constant, times the rate at which the two products would rejoin if every collision of hard spheres 5 Å across did so, and at most kT/h. A barrier to rejoining, a change of spin or the need to line up makes the real rate lower, perhaps by powers of ten. It's the forward rate alone, in the high-pressure limit, so a small molecule at a reactor's pressure can be far slower, and a surface far faster. The rates aren't checked against measurements, and an error of 10 kJ/mol changes one 8-fold at 300 °C. The methods share their entropies, whose error can be tenfold too, and isn't in the spread.", "200 °C": {"log10_of_the_rate_per_s": {"ωB97M-V": -5.9, "PBE0-D3(BJ)": -5.7, "r²SCAN-D4": -7.5, "ωB97M(2)": -17.6, "CCSD(T)": -8.4}, "spread_across_methods_in_powers_of_ten": 11.9, "in_ωB97M-V": {"set_by": "the products' parting", "ΔH_kJ_per_mol": 228, "log10_of_the_prefactor_of_exp(−ΔH/RT)_per_s": 19.3}}, "300 °C": {"log10_of_the_rate_per_s": {"ωB97M-V": -1.5, "PBE0-D3(BJ)": -1.4, "r²SCAN-D4": -2.8, "ωB97M(2)": -11.2, "CCSD(T)": -3.6}, "spread_across_methods_in_powers_of_ten": 9.8, "in_ωB97M-V": {"set_by": "the products' parting", "ΔH_kJ_per_mol": 227, "log10_of_the_prefactor_of_exp(−ΔH/RT)_per_s": 19.2}}, "400 °C": {"log10_of_the_rate_per_s": {"ωB97M-V": 1.5, "PBE0-D3(BJ)": 1.7, "r²SCAN-D4": 0.4, "ωB97M(2)": -6.7, "CCSD(T)": -0.2}, "spread_across_methods_in_powers_of_ten": 8.3, "in_ωB97M-V": {"set_by": "the products' parting", "ΔH_kJ_per_mol": 226, "log10_of_the_prefactor_of_exp(−ΔH/RT)_per_s": 19.1}}}, "species": [{"species": "Co(SiH3)(CO)4", "name": "tetracarbonyl(silyl)cobalt", "formula": "C4H3CoO4Si", "spin": "singlet", "spins_tried": ["singlet", "triplet"], "starts_relaxed": {"by the learned potential": 22, "by DFT, until clearly higher": 5}, "in_PBE0-D3(BJ)": {"bonds_to_the_centre": [{"ligand": "SiH3", "count": 1, "distances_Å": {"Co–Si": 2.325}, "bond_order": 0.5, "relaxed_force_constant_N_per_m": 141, "ligand's_intrinsic_charge_e": -0.04}, {"ligand": "CO", "count": 4, "distances_Å": {"Co–C": 1.769}, "bond_order": 0.68, "relaxed_force_constant_N_per_m": 280, "ligand's_intrinsic_charge_e": -0.15}], "angles_degrees": {"C–Co–C": [98, 118], "C–Co–Si": [82, 180]}, "centre's_charge_e": {"intrinsic": 0.58, "Bader": 0.28}, "dipole_moment_D": 0.4, "highest_filled_level_eV": -7.75, "orbital_gap_eV": 6.48, "zero_point_energy_kJ_per_mol": 157.3, "entropy_at_298_K_J_per_mol_K": 446, "strongest_harmonic_infrared_bands_[cm⁻¹,km/mol]": [[904, 335], [2119, 2148], [2142, 435], [2191, 418], [2219, 247]], "atoms_Å": "Co 0.000 0.000 0.000; Si 0.434 1.226 1.927; H 1.571 2.159 1.711; H 0.781 0.328 3.058; H -0.753 2.028 2.320; C -0.268 1.610 -0.682; O -0.440 2.644 -1.123; C -1.267 -0.702 1.015; O -2.083 -1.153 1.667; C 1.668 -0.532 0.249; O 2.742 -0.872 0.408; C -0.328 -0.935 -1.470; O -0.536 -1.533 -2.410"}}, {"species": "Co(CO)4", "name": "tetracarbonylcobalt", "formula": "C4CoO4", "spin": "doublet", "⟨S²⟩_in_ωB97M-V": 0.78, "starts_relaxed": {"by the learned potential": 16, "by DFT, until clearly higher": 2}, "in_PBE0-D3(BJ)": {"bonds_to_the_centre": [{"ligand": "CO", "count": 3, "distances_Å": {"Co–C": 1.809}, "bond_order": 0.68, "relaxed_force_constant_N_per_m": 240, "ligand's_intrinsic_charge_e": -0.17}, {"ligand": "CO", "count": 1, "distances_Å": {"Co–C": 1.819}, "bond_order": 0.69, "relaxed_force_constant_N_per_m": 206, "ligand's_intrinsic_charge_e": -0.15}], "angles_degrees": {"C–Co–C": [98, 99, 118]}, "centre's_charge_e": {"intrinsic": 0.67, "Bader": 0.63}, "centre's_intrinsic_spin_population": 0.98, "dipole_moment_D": 0.36, "highest_filled_level_eV": -7.06, "orbital_gap_eV": 3.74, "zero_point_energy_kJ_per_mol": 84.7, "entropy_at_298_K_J_per_mol_K": 410, "strongest_harmonic_infrared_bands_[cm⁻¹,km/mol]": [[446, 22], [482, 23], [516, 185], [2121, 2592], [2133, 753]], "atoms_Å": "Co 0.000 0.000 0.000; C -1.481 -0.286 1.000; O -2.416 -0.495 1.609; C 1.608 -0.307 0.771; O 2.618 -0.530 1.238; C -0.090 1.251 -1.305; O -0.149 2.009 -2.148; C -0.088 -1.485 -1.046; O -0.144 -2.411 -1.698"}}, {"species": "SiH3", "name": "silyl radical", "formula": "H3Si", "smiles": "[SiH3]", "spin": "doublet", "⟨S²⟩_in_ωB97M-V": 0.751}], "notes_on_the_results": {"doubts": ["The reaction energy by ωB97M(2) lies 92 kJ/mol outside the range of ωB97M-V, PBE0-D3(BJ) and r²SCAN-D4. Either side may be wrong, as where one determinant describes a species badly.", "CCSD(T) is unsure for Co(SiH3)(CO)4, whose T1 diagnostic is 0.048."]}, "run_times": ["search over shapes, conformers and spins, with the learned potential OrbMol-v2, 3 runs (4 to 13 atoms): 11 to 108 s each on 4 vCPUs (AMD EPYC).", "PBE0-D3(BJ) relaxations and vibrations, in the DFT code (13 atoms): 848 s on 8 vCPUs (AMD EPYC).", "single points in four functionals, with PBE0's charges and bond orders, in the DFT code (13 atoms): 166 s on 8 vCPUs (AMD EPYC).", "PBE0-D3(BJ) relaxations and vibrations, in the DFT code, 2 runs (4 to 9 atoms): 9 to 779 s each on 4 vCPUs (AMD EPYC).", "single points in four functionals, with PBE0's charges and bond orders, in the DFT code, 2 runs (4 to 9 atoms): 11 to 145 s each on 4 vCPUs (AMD EPYC).", "CCSD(T) in a triple-zeta basis, and MP2 in a quadruple-zeta one, in the DFT code (13 atoms): 862 s on 16 vCPUs (AMD EPYC).", "CCSD(T) in a triple-zeta basis, and MP2 in a quadruple-zeta one, in the DFT code, in which at least one calculation stopped for want of memory (9 atoms): 637 s on 16 vCPUs (AMD EPYC).", "CCSD(T) in a triple-zeta basis, and MP2 in a quadruple-zeta one, in the DFT code (9 atoms): 1,390 s on 32 vCPUs (AMD EPYC).", "CCSD(T) in a triple-zeta basis, and MP2 in a quadruple-zeta one, in the DFT code (4 atoms): 4 s on 4 vCPUs (AMD EPYC).", "PBE0-D3(BJ) single points of the two unrelaxed fragments, in the DFT code (9 atoms): 21 s on 4 vCPUs (AMD EPYC)."]}